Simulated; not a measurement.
{"formula": "Ni3Pt", "space_group": "Pm-3m", "property": "dilute substitutional solute", "of": {"solute": "Cu"}, "method": {"name": "r²SCAN supercell, relaxed in a fixed cell and corrected for its strain", "program": "dft", "known_error": "In pure non-magnetic metals, plain r²SCAN missed 22 measured heats of solution by 0.13 eV on average and up to 0.5, 32 changes of volume by 0.6 Å³ and up to 3.8, with transition metals' the worst, and 18 bindings with a vacancy by 0.07 eV and up to 0.2, and all three heats at saturation were 0.3 to 0.7 eV too high; no compound was checked; no magnet was checked in this functional."}, "notes": ["One atom of Cu took the place of one of Ni or Pt in a ferromagnetic supercell of 64 atoms that repeats every 10.2 Å, and the atoms were relaxed in the fixed cell. Each of two unlike sites was calculated.", "No site between the atoms was calculated. Each relaxation kept its starting symmetry, so a lower form with less would have been missed. Zero-point motion and the entropy of vibrations are left out.", "The values leave out spin–orbit coupling.", "The remaining notes are on the crystal's structure and ground state.", "r²SCAN can give a metal moments that are too large, or that the real one lacks, and can choose the wrong order."], "values": {"replaces": "Ni", "heat_of_solution_from_its_element_eV": 0.0, "chemical_potential_of_the_replaced_atom_for_that_heat_from_its_element_eV": -0.05, "heat_of_solution_at_saturation_eV": 0.14, "change_of_volume_Å3_per_solute_atom": 1.1}, "structure": {"cell": {"a": 3.623}, "sites": [["Ni", "3c", 0, 0.5, 0.5], ["Pt", "1a", 0, 0, 0]], "relaxed_in": "r²SCAN", "starting_structure": "a calculated one from the Materials Project"}, "ground_state": {"method": "r²SCAN", "program": "dft", "energy_above_hull_meV_per_atom": 0, "magnetic_order": "ferromagnetic"}, "notes_on_the_results": {"notes": ["Its heat of solution on Ni is 0.00 eV, counted from fcc Cu (space group Fm-3m). That is for the growth of the host that favours the solute most, with a chemical potential, counted from the element at 0 K, of −0.05 eV for Ni, in equilibrium with solid NiPt from the Materials Project. It would be 0.12 eV on Pt, in the growth that favours each. So those differences aren't site preferences. In a growth in which the host is poorest in Ni, the Cu prefers the site of Ni to that of Pt by 0.26 eV. In a growth in which the host is poorest in Pt, the Cu prefers the site of Ni to that of Pt by 0.07 eV. At saturation the heat on Ni is 0.14 eV, with chemical potentials, counted from the elements at 0 K, of −0.09 eV for Cu and 0.00 eV for Ni, in equilibrium with solid PtCu₃ from the Materials Project. The higher that is, the less dissolves.", "Relaxing moves the nearest atoms: 8 Ni by 0.01 Å outwards on average; 4 Pt by 0.02 Å outwards on average. By the cell's stress and the host's bulk modulus, each atom of Cu would swell the crystal by 1.1 Å³, or 9% of a mean atom's volume. The Cu has next to no moment. It changes the crystal's net moment by −1.06 μB."]}, "run_times": {"this_property": ["Choice of a supercell: 4 s on 16 vCPUs (AMD EPYC).", "r²SCAN single point, 3 runs (4 atoms, 3,456 k-points, spin-polarised): 12 to 16 s each on 4 vCPUs (AMD EPYC), summing to 44 s.", "r²SCAN single point, 6 runs (64 atoms, spin-polarised): from 48 s (3×3×3 k-mesh) to 6.3 min (6×6×6 k-mesh) on 16 vCPUs (AMD EPYC), summing to 14 min.", "r²SCAN relaxation in a fixed cell, 4 runs (64 atoms, 3×3×3 k-mesh, spin-polarised): from 67 s (4 steps) to 2.0 min (5 steps) on 16 vCPUs (AMD EPYC), summing to 6.4 min.", "Together these used 5.6 vCPU-hours.", "Its runs, timed or not, include those on the perfect crystal, but not any shared ones behind its elements' energies and its competing phases."]}}